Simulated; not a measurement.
{"formula": "MnWO4", "space_group": "P2/c", "property": "the electronic and static permittivities, Born charges and optical vibrations at Γ", "method": {"name": "the dielectric response, starting from the crystal as relaxed in HSEsol", "program": "our DFT code", "run_in": "HSEsol", "as_run": ["Our DFT code calculated the response to a field and the vibrations at Γ by perturbation theory in HSEsol, for the relaxed crystal, in its magnetic order. The force constants come from a coarser k-mesh than usual, on which soft polar vibrations come out too soft."], "by_quantity": ["birefringence: HSEsol, of the electrons alone, at long wavelengths; in size", "refractive index: HSEsol, of the electrons alone, at long wavelengths"], "in_general": "Perturbation theory gives the electronic permittivity and, except in most magnets, the Born charges. Where it can't take the ground state's functional, another stands in. Harmonic vibrations give the ions' part. Against measurements, r²SCAN's electronic permittivity was typically 5% off (HSE06's 2%), at worst 31% high or 66% low, and the top frequency 3%. Across 120 crystals, r²SCAN's static permittivity was typically 4% off below 20, and 21% above. Our DFT code gives the electrons' response and force constants. A repeat uses VASP. Our own scripts take slopes where runs give only forces or Berry phases, impose symmetry and sum rules, find the modes, and apply Gonze and Lee's formulas."}, "caution": "Some of these results are doubtful; see the notes after them.", "structure": {"cell": {"a": 4.778, "b": 5.717, "c": 4.945, "beta": 91.09}, "sites": [["Mn", "2e", 0, 0.1822, 0.25], ["W", "2f", 0.5, 0.6797, 0.25], ["O", "4g", 0.2478, 0.1265, 0.605], ["O", "4g", 0.2898, 0.3971, 0.0586]], "relaxed_in": "HSEsol", "starting_structure": "a measured one from the Crystallography Open Database"}, "values": {"electronic_permittivity": 4.83, "static_permittivity": 15.1, "refractive_index": 2.197, "birefringence": 0.146, "lowest_optical_vibration_at_Γ_in_cm⁻¹": 92, "highest_vibration_at_Γ_without_the_longitudinal_shift_in_cm⁻¹": 907, "highest_vibration_at_Γ_with_the_longitudinal_shift_in_cm⁻¹": 917}, "notes_on_the_results": {"notes": ["Our DFT code calculated the response to a field and the vibrations at Γ by perturbation theory in HSEsol, for the relaxed crystal, in its magnetic order. The force constants come from a coarser k-mesh than usual, on which soft polar vibrations come out too soft.", "Electronic permittivity ε∞, with the ions held: 4.52 along b, and from 4.80 to 5.16 in the plane of a and c, with a mean of 4.83. Well below the gap and above the vibrations, the mean gives a refractive index of 2.197, and the birefringence is 0.146.", "Born charges in e, as means over directions: Mn +2.80 (principal values +2.56, +2.58 and +3.26), W +6.25 (principal values +5.43, +5.89 and +7.43), O1 −2.15 (principal values −4.07, −1.42 and −0.97), O2 −2.37 (principal values −3.82, −2.29 and −1.01).", "Static permittivity, with the ions free and the cell held: 12.6 along b, and from 14.6 to 18.2 in the plane of a and c, with a mean of 15.1. Of the 10.3 that the ions add to the mean, 2.53 comes from the vibration at 277 cm⁻¹ (kinetic energy 84% O), 1.22 from that at 198 cm⁻¹ (73% Mn and 17% O) and 1.14 from that at 564 cm⁻¹ (90% O and 10% W). The lowest vibration that adds 0.1 or more is at 150 cm⁻¹ (48% O and 43% Mn), and adds 0.91. The polar vibrations' mean frequency, weighted by what each adds and taken over inverse squares, is 244 cm⁻¹.", "Optical vibrations at Γ, without the longitudinal shift, run from 92 to 907 cm⁻¹, and number 33. The lowest one's kinetic energy is 81% W and 11% Mn, and the highest one's 96% O. With the field that a long polar wave brings, the highest frequency in any direction is 917 cm⁻¹."]}, "run_times": {"this_calculation": ["Our DFT code, HSEsol DFPT Γ-point phonons with their ground state (24 atoms, 18 k-points, spin-polarised): 46 min on 32 vCPUs (Intel Xeon).", "Our DFT code, HSEsol single point (24 atoms, 18 k-points, spin-polarised): 4.8 min on 16 vCPUs (Intel Xeon).", "Our DFT code, HSEsol DFPT permittivity and Born charges with their ground state (24 atoms, 18 k-points, spin-polarised): 9.6 min on 32 vCPUs (Intel Xeon).", "Together these used 31 vCPU-hours."]}}